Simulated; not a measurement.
{"formula": "Y5CoBi2", "space_group": "Pnma", "property": "orbital make-up of the electronic states", "method": {"name": "r²SCAN+rVV10, with Löwdin's projections of the states", "program": "our DFT code", "known_error": "In our tests on 61 crystals, our DFT code and VASP agreed within 0.05 eV on a centre and 1 point on a share nine times in ten, but another choice of orbitals often changes a share by 10 to 60% of itself, and typically moves a centre by 0.1 eV, or by 0.3 for an early metal's d and 0.7 for a metal's p."}, "notes": ["Our DFT code projects the states on free atoms' orbitals, made orthogonal by Löwdin's method, and our own script averages over energy, so counts and shares are approximate.", "A shell's centre is the mean energy of the middle 80% of its filled states, over all its element's atoms, and its marks are the means around their 10% and 90% points. Its count includes its share of the bonds, so a formally empty shell has one too.", "Energies are from the Fermi level, and states are counted down to −12 eV, or −17 for Y 4d, Bi 6s and Bi 6p. A shell may have gaps between its marks, so its centre is a mean and needn't be a level. Weight in a distant band can pull a mark far out, and the centre too.", "Densities of states are of both spins, and are converged to about 5%, except beside narrow peaks and in dips. Those at the Fermi level are averaged over about 0.1 eV, so beside a steep edge they take in its tail.", "The rest of the states lies in shells that aren't named, such as most elements' outer s, or in no orbital, as between the atoms. Most metals' empty p shells aren't projected on, so their neighbours' counts and shares take in part of that weight.", "The d shell of Y is wide enough to take in part of the neighbours' states, so its weight in the filled states and at the Fermi level can be too high.", "These states are calculated without spin–orbit coupling, which would split Bi 6p.", "The remaining notes are on the crystal's structure and ground state.", "r²SCAN+rVV10 can give a metal moments that are too large, or that the real one lacks, and can choose the wrong order."], "caution": "The crystal's structure or ground state is in some doubt; see the notes after the results.", "structure": {"cell": {"a": 12.218, "b": 9.028, "c": 7.922}, "sites": [["Y", "4c", 0.0024, 0.25, 0.0559], ["Y", "4c", 0.1905, 0.25, 0.6157], ["Y", "4c", 0.296, 0.25, 0.1547], ["Y", "8d", 0.0649, 0.5402, 0.3231], ["Co", "4c", 0.0094, 0.25, 0.4287], ["Bi", "8d", 0.1722, 0.0093, 0.9272]], "relaxed_in": "r²SCAN+rVV10", "starting_structure": "a calculated one from the Materials Cloud three-dimensional crystals database, as copied in the data set Massive Atomic Diversity"}, "values": {"filled_shells": {"Y 4d": {"electrons_per_atom": 2.1, "centre_eV": -1.76, "lower_mark_eV": -4.9, "upper_mark_eV": -0.3}, "Co 3d": {"electrons_per_atom": 7.8, "centre_eV": -1.83, "lower_mark_eV": -2.5, "upper_mark_eV": -1.0}, "Bi 6s": {"electrons_per_atom": 1.6, "centre_eV": -11.42, "lower_mark_eV": -11.7, "upper_mark_eV": -10.7}, "Bi 6p": {"electrons_per_atom": 3.8, "centre_eV": -3.02, "lower_mark_eV": -4.3, "upper_mark_eV": -1.7}}, "states_at_the_fermi_level_per_eV_per_atom": 0.5, "mean_states_per_eV_per_atom_in_ranges_from_the_fermi_level": {"−1.5 to 0 eV": 0.8, "−0.3 to 0 eV": 0.7, "0 to 0.3 eV": 0.49, "0 to 1.5 eV": 0.83}, "shares_at_the_fermi_level_percent": {"Y 4d": 77, "Co 3d": 4, "Bi 6p": 4, "the rest": 14}, "states_at_the_fermi_level_per_eV_per_atom_of_its_element": {"Y 4d": 0.62, "Co 3d": 0.17, "Bi 6s": 0.006, "Bi 6p": 0.078}}, "ground_state": {"method": "r²SCAN+rVV10", "program": "our DFT code", "energy_above_hull_meV_per_atom": 0, "magnetic_order": "ferrimagnetic", "kind_of_order_is_decided_in_this_method": false}, "notes_on_the_results": {"notes": ["Within 1.5 eV of the Fermi level the density of states, per eV and atom and averaged over about 0.1 eV, is highest (1.29) at −1.45 eV. It stays above half of that from −1.63 to −0.68 eV, which reaches beyond those 1.5 eV. Within 1.5 eV of the Fermi level it is lowest (0.49) at +0.10 eV.", "The remaining notes are on the crystal's structure and ground state.", "The magnetic order is undecided, since the lowest states are too close to rank with confidence."]}, "run_times": {"this_property": ["Our DFT code, r²SCAN+rVV10 single point with density of states (32 atoms, 60 k-points, 432-point k-mesh for the density of states, spin-polarised): 12 min on 16 vCPUs (AMD EPYC)."]}}